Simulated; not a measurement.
{"formula": "GaTeS3", "space_group": "P2_1/c", "property": "spin–orbit splittings at the band edges", "method": {"name": "r²SCAN with spin–orbit coupling", "program": "dft", "known_error": "In our tests on 11 semiconductors with no atom heavier than tellurium, r²SCAN's split-off energies were typically 5% under the measured ones (in Carrier and Wei, arXiv:cond-mat/0403409), while its gaps are usually too narrow, and its spin splittings have had only one test against measurement (Sakano et al., arXiv:1205.3005)."}, "notes": ["The bands, and so the gap, were made self-consistent with spin–orbit coupling, with no atom moved.", "The crystal has an inversion, which with time reversal keeps every level twofold, so no band's spins are split.", "Coordinates of k are in the reciprocal axes of the conventional cell."], "caution": "The crystal's structure or ground state is in some doubt; see the notes after the results.", "values": {"r²SCAN_gap_without_the_coupling_eV": 0.38, "r²SCAN_gap_with_the_coupling_eV": 0.33, "valence_top_at": "zone-boundary point k = (0.5, 0.5, −0.5)", "conduction_bottom_at": "zone-boundary point k = (0.5, 0.5, −0.5)", "valence_spin_splitting_meV": 0, "valence_spin_splitting_coefficient_α_eV_Å": 0, "conduction_spin_splitting_meV": 0, "conduction_spin_splitting_coefficient_α_eV_Å": 0}, "structure": {"cell": {"a": 6.898, "b": 11.796, "c": 6.855, "beta": 115.7}, "sites": [["Ga", "4e", 0.0984, 0.2242, 0.4618], ["Te", "4e", 0.2452, 0.5154, 0.6811], ["S", "4e", 0.1262, 0.7401, 0.8815], ["S", "4e", 0.2479, 0.0468, 0.5145], ["S", "4e", 0.38, 0.1484, 0.0781]], "relaxed_in": "r²SCAN+rVV10", "starting_structure": "a calculated one from the Alexandria database"}, "ground_state": {"method": "r²SCAN+rVV10", "program": "dft", "energy_above_hull_meV_per_atom": 53, "magnetic_order": "none"}, "notes_on_the_results": {"notes": ["Without the coupling, neither edge is a threefold level that lies clear of the other bands, so no split-off energy is given.", "The remaining notes are on the crystal's structure and ground state.", "In r²SCAN+rVV10, a gap as narrow as this crystal's is often half the real one, or less."]}, "run_times": {"this_property": ["r²SCAN single point (20 atoms, 16 k-points): 14 s on 4 vCPUs (AMD EPYC).", "r²SCAN single point (20 atoms, 90 k-points): 12 s on 16 vCPUs (AMD EPYC).", "r²SCAN single point with band energies, 4 runs (20 atoms, 48 k-points): from 9 s (bands at 6 k-points) to 20 s (bands at 87 k-points) on 16 vCPUs (AMD EPYC), summing to 49 s.", "r²SCAN+SOC single point with band energies (20 atoms, 32 k-points, with a search for the band edges over many further k-points): 26 s on 16 vCPUs (AMD EPYC).", "Together these used 24 vCPU-minutes."]}}